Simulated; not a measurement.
{"formula": "Cs2PuO2Cl4", "space_group": "C2/m", "property": "refractive index and optical absorption", "method": {"name": "r²SCAN+rVV10 by independent particles, moved to HSE06's gap, without excitons, local fields, phonons or spin–orbit coupling", "program": "dft", "known_error": "We have no test on magnets, and in our tests on 54 other crystals with direct gaps over 1.2 eV, it missed the refractive index measured below the gap by 3% on average."}, "notes": ["Spin–orbit coupling, which is left out, splits a partly filled f shell, and may change the gap and this spectrum markedly.", "The onsets share the error of HSE06's gap. We have no test on such magnets, and in our tests on four magnetic dioxides of actinides HSE06 missed the measured gap by 0.3 eV on average.", "Coordinates of k are in the reciprocal axes of the conventional cell.", "The remaining notes are on the crystal's structure and ground state.", "A partly filled 5f shell has several states in r²SCAN, and a calculation can end in one that is up to 0.1 eV per atom above the lowest, with another gap and another ranking of the magnetic orders.", "r²SCAN puts the filled 5f levels of plutonium too high and the empty ones too low, so the real gap may be much wider than r²SCAN's, as it was by 1.5 to 2 eV in our tests of three dioxides.", "r²SCAN+rVV10 can choose the wrong magnetic order, or give one to a crystal that really has none."], "caution": "The crystal's structure or ground state is in some doubt; see the notes after the results.", "values": {"refractive_index_at_long_wavelengths": 1.76, "electronic_permittivity": 3.09, "refractive_index_at_589_nm": 1.8, "refractive_index_at_589_nm_by_polarisation": {"at 43° from a": 1.79, "at 33° from c": 1.8, "along b": 1.83}, "birefringence_at_long_wavelengths": 0.021, "birefringence_at_589_nm": 0.038, "abbe_number": 19, "onset_of_direct_absorption_at_1_per_μm_eV": 2.92, "onset_above_band_gap_eV": 0.2, "onset_of_direct_absorption_at_10_per_μm_eV": 3.78, "direct_absorption_at_589_nm_per_μm": 0, "efficiency_of_an_ideal_solar_cell_0.5_μm_thick_by_direct_absorption_percent": 3.7}, "structure": {"cell": {"a": 11.721, "b": 7.63, "c": 5.769, "beta": 99.93}, "sites": [["Cs", "4i", 0.3371, 0, 0.6833], ["Pu", "2a", 0, 0, 0], ["O", "4i", 0.115, 0, 0.2365], ["Cl", "8j", 0.1018, 0.2526, 0.7914]], "relaxed_in": "r²SCAN+rVV10", "starting_structure": "a measured one from the Crystallography Open Database"}, "ground_state": {"method": "r²SCAN+rVV10", "program": "dft", "energy_above_hull_meV_per_atom": 0, "magnetic_order": "ferromagnetic", "kind_of_order_is_decided_in_this_method": false}, "notes_on_the_results": {"notes": ["Every transition is moved up by 1.43 eV, which makes the least direct gap 2.83 eV, as in HSE06. The band gap in HSE06 is 2.73 eV, and without phonons nothing is absorbed between the two.", "The transition across r²SCAN+rVV10's least direct gap, at the zone-boundary point k = (0, 0, 0.5), is forbidden or nearly so: its Kane energy 2|p|²/m is under 0.01 eV. No transition at that point up to 3.0 eV higher has a mean Kane energy of 1 eV.", "Some polarisation reaches 1 per μm at 2.90 eV, and at 4.45 eV all of them do, a spread of 1.55 eV. The first polarisation lies along b and the last at 33° from c, 90° apart. In between, the strongest absorption falls back to 0.01 per μm, at 3.12 eV.", "Up to 10 eV, the mean ε₂, smoothed, has 6 peaks, of which the lowest in energy and the most prominent are 0.94 at 3.8 eV, 1.5 at 5.2 eV, 2.6 at 7.7 eV and 2.8 at 8.7 eV.", "Sunlight (AM1.5G) offers 3.7 mA/cm² above the band gap of 2.73 eV, of which a film 500 nm thick on a mirror, with no reflection at its front, absorbs 1.7 by direct transitions. With only the radiative loss of a perfect absorber with that gap, a film's efficiency would be 3.7%. That is as uncertain as the absorption near the edge.", "The shift exceeds the gap that it corrects, so the strength of the absorption near the edge is uncertain. Where that absorption is strong, the index is uncertain too, even at long wavelengths. In a magnet one shift for all transitions is crude, and those within an ion's own shell, which colour many such crystals, are missing. With Pu, spin–orbit coupling could lower the edge by as much as 1.2 eV. If p, d or f levels of Pu form a band edge, spin–orbit coupling mixes them, which can brighten a weak or forbidden transition, though not one that parity forbids, and can shrink the spread between polarisations. r²SCAN+rVV10 misplaces the f levels of Pu, so the transitions from or to them are unreliable.", "The remaining notes are on the crystal's structure and ground state.", "The ground state's moments on plutonium are the spins alone, without the orbital moments that spin–orbit coupling brings. The real moments on plutonium, and their order, may be quite different, or they may vanish.", "The magnetic order is undecided, since the lowest states are too close to rank with confidence.", "The gap depends on the order: in r²SCAN+rVV10 and on the same k-points, another state, with opposed spins and no net moment, has a gap that is 0.09 eV wider."]}, "run_times": {"this_property": ["HSE06 single point with band energies, 2 runs (9 atoms, 36 k-points, bands at 4 k-points, spin-polarised): 1.9 to 2.4 min each on 16 vCPUs (AMD EPYC).", "PBEsol+U single point, 3 runs (9 atoms, 12 k-points, spin-polarised): 4 to 17 s each on 4 vCPUs (AMD EPYC), summing to 27 s.", "PBEsol+U search for the lowest filling of the orbitals (9 atoms, 12 k-points, spin-polarised, light settings): 20 s on 4 vCPUs (AMD EPYC).", "r²SCAN+rVV10 single point with independent-particle optics, 2 runs (9 atoms, 192 k-points, spin-polarised): 35 s (1 k-point for the optics, 27 empty bands) and 3.1 min (58 empty bands) on 16 vCPUs (AMD EPYC).", "Together these used 2.2 vCPU-hours."]}}